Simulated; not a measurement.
{"material": "amorphous SiO₂/largely crystalline HfO₂ with an oxide layer of 75% Dy and 25% La", "family": "dipole layers between amorphous silica and largely crystalline hafnia", "design": {"dopant": "La", "codopant": "Dy", "share": 75}, "added_cations_1e14_per_cm2": {"Dy": 5.44, "La": 1.81}, "method": "Learned potentials made this structure. NEP89 quenched the two films, and PET-MAD relaxed them, and then, with every mass set to 25 u, melted the middle of the stack at 5000 K, held it at 3200 K for 4.5 ps, cooled it to 1400 K in 9 ps and then to 100 K, and relaxed it. r²SCAN in our DFT code at 500 eV (PAW, Γ point, dipole correction) then relaxed it for up to 12 steps, towards 0.12 eV/Å. Atoms tagged 0 stayed where the potentials put them, and those tagged 2 moved as one body. The undoped stacks' and crystalline oxides' values were calculated beforehand in our DFT code, with the same PAW files. A threshold shift is the vacuum step of a blank, which is the same stack with a layer of HfO₂, less this stack's. The learned potential is poor for open 4f shells, so it melted Y in place of Dy, and only the DFT relaxation tells the two apart. There Dy is trivalent, with its 4f electrons held in the core, so their levels are left out of the gap.", "check_against_measurements": "This method missed its check: for six elements, differences between mean shifts were 0.32 V off, where 0.25 was allowed and predicting no change gives 0.44. That supports a large change's direction, and not its size. The other quantities are unchecked. Measured with Dy alone, in other stacks: about −0.25 V from a 1 nm cap, of which an unknown share reached the interface (Van Elshocht et al., Journal of Vacuum Science and Technology B 27, 209, 2009).", "limits": "There is no silicon channel, gate metal or fixed charge, and the layer was put at the interface by hand. The potentials have no explicit long-range electrostatics. PET-MAD's energies favour large dipoles more than r²SCAN's do, so it probably exaggerates differences between layers. The slab's free faces can set its gap. The melt's height is fixed by an assumed volume for each oxide, which the added thickness mostly repeats.", "note": "This is one small glass. Its step scatters from glass to glass by 0.6 to 1.2 V, depending on the layer, so only the mean of many is a prediction. A state's shares are as our DFT code divides it among the atoms, and another division would give other shares.", "caution": "Some of these results are doubtful; see the notes after them.", "zero_of_the_shifts": "The blank only adds HfO₂ to HfO₂, which should shift nothing, yet its vacuum step lies 0.26 ± 0.05 V from that of the stack with no layer, for an unknown cause. So the zero of these shifts is unsure by about that much, and those from the blank were mostly more negative than the measured ones.", "threshold_shift_of_all_cells_V": {"mean": -0.403, "standard_error": 0.076, "cells": 128, "mean_from_the_stack_with_no_layer": -0.138}, "r2SCAN": {"vacuum_step_hafnia_less_silica_eV": -0.791, "slab_gap_eV": 4.403, "highest_filled_state_shares": {"O": 0.95, "Si": 0.0, "Hf": 0.04, "Dy": 0.0, "La": 0.0}, "lowest_empty_state_shares": {"O": 0.52, "Si": 0.04, "Hf": 0.32, "Dy": 0.06, "La": 0.05}, "threshold_shift_V": -0.899, "largest_force_left_eV_per_angstrom": 0.112, "dopants": {"Dy": {"effective_coordination_number": 4.89, "oxygen_bond_angstrom": 2.237, "share_of_its_oxygens_on_Si": 0.42, "share_of_its_oxygens_on_Hf": 0.58}, "La": {"effective_coordination_number": 5.39, "oxygen_bond_angstrom": 2.434, "share_of_its_oxygens_on_Si": 0.6, "share_of_its_oxygens_on_Hf": 0.5}}, "Si_O_Si_bridges": 42, "oxygens_on_one_Si": 12, "O_O_bonds": 0}, "structure_from_the_learned_potentials": {"cell_angstrom": [10.5, 10.5, 29.0], "elements": "O O O O O O O O O Si O O Si Si O Si Si Si O O O O O O O Si O O O O O Si O O O O O O O O O O Si Si Si O Si O O O Si O O O Si Si O O Si Si Si O Si O Si Si O O Si O Si Si O Hf O O O O O O O Hf Hf O O O Hf Hf O Hf O O O Hf Hf O Hf O O O Hf O O O O O O Hf O O O O Hf O O Hf O Hf Hf O O O O Hf O Hf O O O O O Hf O Hf Hf O Hf Hf O Hf O Hf O O O O O O O Dy O O O La La O O O Dy Dy Dy O Dy Dy", "tags": "10010001001010111010110111011000110111100011001000000010111011111011000022212112122111212112221111111212121121222111112212211211122222122122212211111111111111111111", "positions_angstrom": [[2.217, 2.026, 10.477], [7.977, 2.748, 6.902], [0.426, 9.484, 7.484], [3.206, 8.002, 12.933], [2.584, 2.646, 5.774], [4.185, 0.449, 6.235], [9.515, 9.741, 5.297], [1.367, 5.479, 9.821], [2.039, 4.202, 7.8], [7.746, 1.691, 8.097], [0.622, 7.7, 10.341], [6.371, 1.012, 7.64], [3.24, 1.741, 9.244], [0.568, 9.525, 5.858], [5.224, 4.981, 11.023], [5.094, 4.491, 9.439], [0.059, 6.213, 10.514], [9.56, 9.828, 8.272], [6.523, 9.624, 10.394], [1.297, 8.131, 5.36], [8.995, 6.128, 9.961], [4.334, 3.051, 9.176], [8.597, 4.931, 5.66], [9.998, 9.107, 12.387], [7.471, 2.192, 9.632], [2.303, 2.404, 12.071], [0.085, 3.268, 6.272], [7.297, 3.709, 11.802], [7.583, 6.184, 12.276], [8.351, 9.051, 7.516], [9.152, 0.88, 8.102], [5.559, 10.349, 6.893], [3.946, 2.544, 12.438], [8.912, 7.017, 14.344], [2.138, 6.81, 7.536], [4.254, 0.572, 9.699], [9.772, 9.735, 9.911], [6.262, 1.325, 11.946], [10.296, 5.993, 12.116], [9.245, 4.48, 8.244], [2.243, 1.184, 7.926], [7.773, 6.522, 7.611], [9.0, 5.917, 13.131], [2.829, 8.123, 14.571], [9.147, 3.828, 6.736], [1.614, 5.299, 5.477], [4.9, 1.268, 12.85], [8.038, 7.598, 5.275], [1.598, 0.23, 5.524], [6.657, 4.666, 8.871], [1.607, 3.85, 6.282], [4.051, 5.562, 8.794], [10.165, 6.702, 6.64], [6.602, 9.758, 5.754], [7.466, 2.221, 11.247], [1.216, 6.734, 6.201], [1.636, 1.441, 13.184], [5.591, 5.155, 13.55], [5.093, 9.655, 9.697], [2.69, 1.112, 6.357], [6.423, 5.023, 12.198], [1.59, 9.143, 14.673], [0.35, 9.113, 11.025], [4.1, 8.626, 10.523], [3.272, 9.188, 11.793], [8.066, 5.465, 8.792], [1.744, 3.885, 12.346], [8.766, 1.491, 11.856], [8.619, 6.443, 6.238], [5.19, 9.317, 8.125], [2.451, 5.576, 8.548], [8.099, 9.102, 5.904], [5.517, 3.885, 21.908], [4.047, 7.386, 23.295], [2.752, 2.139, 23.67], [5.517, 7.412, 18.782], [5.194, 9.135, 23.721], [6.921, 3.733, 18.149], [3.186, 3.826, 15.056], [8.046, 3.887, 21.718], [7.425, 0.904, 17.85], [6.634, 5.635, 22.199], [1.383, 2.139, 22.196], [1.681, 2.204, 20.052], [9.247, 5.851, 19.738], [1.47, 9.214, 19.969], [1.384, 9.137, 22.193], [3.27, 5.17, 16.452], [10.445, 2.135, 23.722], [2.718, 0.395, 19.569], [4.164, 1.95, 19.623], [2.752, 9.14, 23.668], [2.75, 5.642, 23.669], [4.047, 0.386, 23.298], [8.299, 4.061, 19.621], [4.904, 0.521, 17.185], [2.888, 3.807, 19.515], [2.002, 0.118, 17.685], [9.934, 0.768, 18.91], [9.67, 3.581, 18.244], [4.721, 8.881, 17.394], [2.797, 7.387, 21.711], [9.112, 8.825, 19.139], [5.192, 5.635, 23.721], [9.826, 10.241, 16.507], [8.001, 5.638, 23.675], [7.047, 2.065, 20.07], [5.703, 2.064, 18.378], [0.267, 3.888, 21.909], [1.948, 4.404, 17.758], [0.268, 7.388, 21.908], [10.445, 9.137, 23.721], [9.298, 7.387, 23.301], [6.503, 8.755, 16.473], [8.442, 1.984, 15.53], [5.724, 5.372, 18.301], [3.096, 7.163, 17.744], [0.305, 9.381, 18.112], [4.046, 3.885, 23.299], [8.047, 0.387, 21.716], [6.854, 9.192, 20.118], [8.003, 2.139, 23.676], [8.049, 7.386, 21.717], [9.666, 1.809, 17.091], [1.725, 5.694, 20.022], [6.634, 2.138, 22.201], [4.017, 9.321, 19.314], [3.942, 8.832, 15.506], [5.186, 5.89, 16.398], [2.797, 0.388, 21.712], [5.519, 0.388, 21.909], [9.3, 0.386, 23.299], [0.268, 0.387, 21.905], [1.382, 5.639, 22.195], [3.464, 7.272, 19.681], [5.194, 2.136, 23.725], [6.635, 9.137, 22.198], [8.156, 0.194, 19.61], [5.521, 7.386, 21.908], [9.297, 3.886, 23.302], [8.003, 9.14, 23.674], [7.72, 7.392, 19.494], [2.794, 3.888, 21.714], [10.444, 5.638, 23.723], [0.677, 2.149, 15.859], [0.213, 7.656, 17.148], [5.18, 1.218, 14.421], [7.942, 9.778, 14.082], [2.691, 6.503, 14.886], [6.901, 0.361, 15.643], [9.01, 4.52, 13.884], [4.083, 10.411, 12.483], [4.395, 3.744, 17.804], [2.689, 1.078, 15.512], [10.002, 2.551, 13.789], [1.82, 9.726, 11.291], [7.608, 6.38, 17.646], [6.828, 5.527, 20.103], [0.296, 5.766, 18.277], [9.944, 8.897, 14.775], [7.972, 9.893, 11.942], [4.243, 5.394, 19.757], [7.012, 6.83, 15.647], [3.397, 4.961, 13.259]]}, "structure_after_r2SCAN": {"cell_angstrom": [10.5, 10.5, 29.0], "elements": "O O O O O O O O O Si O O Si Si O Si Si Si O O O O O O O Si O O O O O Si O O O O O O O O O O Si Si Si O Si O O O Si O O O Si Si O O Si Si Si O Si O Si Si O O Si O Si Si O Hf O O O O O O O Hf Hf O O O Hf Hf O Hf O O O Hf Hf O Hf O O O Hf O O O O O O Hf O O O O Hf O O Hf O Hf Hf O O O O Hf O Hf O O O O O Hf O Hf Hf O Hf Hf O Hf O Hf O O O O O O O Dy O O O La La O O O Dy Dy Dy O Dy Dy", "tags": "10010001001010111010110111011000110111100011001000000010111011111011000022212112122111212112221111111212121121222111112212211211122222122122212211111111111111111111", "positions_angstrom": [[2.19, 2.018, 10.376], [7.977, 2.748, 6.902], [0.426, 9.484, 7.484], [2.976, 7.899, 12.739], [2.584, 2.646, 5.774], [4.185, 0.449, 6.235], [9.515, 9.741, 5.297], [1.374, 5.51, 9.798], [2.039, 4.202, 7.8], [7.746, 1.691, 8.097], [0.63, 7.726, 10.349], [6.371, 1.012, 7.64], [3.256, 1.722, 9.208], [0.568, 9.525, 5.858], [5.175, 4.922, 10.992], [5.084, 4.464, 9.404], [0.073, 6.234, 10.485], [9.56, 9.828, 8.272], [6.298, 9.245, 10.458], [1.297, 8.131, 5.36], [9.028, 6.172, 9.904], [4.349, 3.024, 9.095], [8.597, 4.931, 5.66], [9.816, 9.002, 12.373], [7.436, 2.171, 9.634], [2.382, 2.485, 11.932], [0.085, 3.268, 6.272], [7.015, 3.434, 11.942], [7.634, 5.916, 12.059], [8.351, 9.051, 7.516], [9.152, 0.88, 8.102], [5.559, 10.349, 6.893], [4.023, 2.453, 12.199], [8.757, 6.706, 14.266], [2.138, 6.81, 7.536], [4.266, 0.554, 9.691], [9.651, 9.673, 9.893], [6.184, 1.014, 11.837], [10.316, 6.0, 12.076], [9.245, 4.48, 8.244], [2.243, 1.184, 7.926], [7.773, 6.522, 7.611], [8.992, 5.714, 13.009], [2.582, 8.1, 14.372], [9.147, 3.828, 6.736], [1.614, 5.299, 5.477], [4.801, 1.124, 12.708], [8.038, 7.598, 5.275], [1.598, 0.23, 5.524], [6.657, 4.666, 8.871], [1.607, 3.85, 6.282], [4.051, 5.562, 8.794], [10.165, 6.702, 6.64], [6.602, 9.758, 5.754], [7.344, 2.034, 11.243], [1.216, 6.734, 6.201], [1.7, 1.548, 13.056], [5.558, 5.357, 13.472], [4.946, 9.55, 9.683], [2.69, 1.112, 6.357], [6.362, 4.91, 12.163], [1.381, 9.157, 14.462], [0.197, 9.099, 11.035], [3.766, 8.599, 10.33], [3.049, 9.151, 11.665], [8.066, 5.465, 8.792], [1.899, 3.996, 12.064], [8.626, 1.243, 11.806], [8.619, 6.443, 6.238], [5.19, 9.317, 8.125], [2.451, 5.576, 8.548], [8.099, 9.102, 5.904], [5.176, 3.789, 21.568], [3.707, 7.289, 22.956], [2.411, 2.042, 23.331], [5.177, 7.293, 18.532], [4.853, 9.039, 23.381], [6.642, 3.652, 17.809], [3.049, 3.931, 14.682], [7.706, 3.79, 21.378], [7.177, 0.873, 17.549], [6.293, 5.539, 21.859], [1.042, 2.042, 21.856], [1.361, 2.101, 19.71], [8.931, 5.762, 19.374], [1.13, 9.137, 19.672], [1.044, 9.041, 21.853], [2.974, 5.133, 16.164], [10.104, 2.039, 23.382], [2.446, 0.305, 19.273], [3.848, 1.884, 19.297], [2.412, 9.044, 23.328], [2.41, 5.545, 23.33], [3.706, 0.289, 22.958], [7.993, 3.977, 19.295], [4.606, 0.431, 16.957], [2.564, 3.705, 19.174], [1.763, -0.062, 17.396], [9.662, 0.649, 18.624], [9.371, 3.495, 17.923], [4.41, 8.78, 17.204], [2.456, 7.291, 21.371], [8.804, 8.721, 18.822], [4.851, 5.538, 23.381], [9.521, 10.112, 16.248], [7.661, 5.542, 23.335], [6.713, 1.972, 19.744], [5.409, 2.008, 18.068], [-0.074, 3.792, 21.569], [1.634, 4.303, 17.422], [-0.073, 7.291, 21.568], [10.105, 9.041, 23.381], [8.957, 7.29, 22.961], [6.234, 8.715, 16.456], [8.277, 1.75, 15.184], [5.444, 5.29, 17.931], [2.747, 7.134, 17.468], [0.02, 9.278, 17.864], [3.705, 3.788, 22.959], [7.707, 0.291, 21.376], [6.537, 9.114, 19.768], [7.663, 2.042, 23.336], [7.708, 7.29, 21.377], [9.409, 1.704, 16.826], [1.4, 5.594, 19.678], [6.294, 2.041, 21.861], [3.706, 9.203, 19.11], [3.773, 8.758, 15.234], [4.846, 5.948, 16.105], [2.456, 0.291, 21.372], [5.178, 0.291, 21.569], [8.959, 0.289, 22.96], [-0.072, 0.291, 21.565], [1.042, 5.542, 21.855], [3.156, 7.124, 19.396], [4.853, 2.04, 23.386], [6.294, 9.04, 21.858], [7.855, 0.091, 19.293], [5.18, 7.29, 21.568], [8.956, 3.79, 22.962], [7.662, 9.043, 23.334], [7.392, 7.307, 19.128], [2.454, 3.791, 21.374], [10.104, 5.541, 23.383], [0.506, 1.99, 15.704], [-0.089, 7.59, 16.779], [5.049, 1.123, 14.28], [7.522, 9.176, 14.043], [2.33, 6.514, 14.682], [6.701, 0.171, 15.461], [9.114, 4.262, 13.594], [3.948, 10.275, 12.396], [4.11, 3.654, 17.44], [2.56, 0.937, 15.323], [9.959, 2.269, 13.582], [1.613, 9.818, 11.31], [7.27, 6.319, 17.28], [6.522, 5.433, 19.755], [-0.024, 5.663, 17.924], [9.777, 8.592, 14.74], [7.735, 9.646, 11.954], [3.94, 5.254, 19.403], [6.673, 6.94, 15.268], [3.316, 5.235, 13.019]]}, "notes_on_the_results": {"known_limit": "Where our DFT code holds a lanthanide's 4f shell in the core, it uses pslibrary's PAW files with an added f projector. That projector was set by agreement with VASP, so a repeat in VASP isn't wholly independent. "}, "run_times": ["melt and quench of 2 cells with the learned potential PET-MAD, 64 runs (164 atoms): 2,496 to 7,906 s each on 4 vCPUs (AMD EPYC, Intel Xeon).", "r²SCAN relaxation in our DFT code, 128 runs (164 atoms): 144 to 1,318 s each on 16 vCPUs (AMD EPYC, Intel Xeon).", "HSE06 single point in our DFT code, 4 runs (164 atoms): 440 to 667 s each on 16 vCPUs (AMD EPYC)."]}